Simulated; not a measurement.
{"formula": "LiMg4Ru2H13", "space_group": "P6_3/mmc", "property": "elastic stiffness", "method": {"name": "r²SCAN, from the stresses under strains of about 1% with the atoms relaxed, at 0 K", "program": "dft", "known_error": "In our tests of r²SCAN on semiconductors and insulators without moments, the bulk modulus was typically 6% from the measured one (167 crystals), and the shear modulus 4%, mostly too high (57)."}, "notes": ["The constants are the independent ones, in Voigt's notation, with x along a and y in the plane of a and b.", "The first three moduli are a polycrystal's, as Hill's means of Reuss's and Voigt's bounds, and they give the sound speeds and the Debye temperature. The hydrostatic bulk modulus is a single crystal's, in the limit of zero pressure. The minimum conductivity is Cahill's estimate of what vibrations alone would carry in the same solid fully disordered, at high temperature, and isn't the crystal's.", "An elastically stable crystal can still have unstable vibrations.", "The remaining notes are on the crystal's structure and ground state.", "The gap in r²SCAN is typically 20 to 30% too narrow, by our tests."], "structure": {"cell": {"a": 4.673, "c": 18.259}, "sites": [["Li", "2c", "1/3", "2/3", 0.25], ["Mg", "4e", 0, 0, 0.149], ["Mg", "4f", "1/3", "2/3", 0.5526], ["Ru", "4f", "1/3", "2/3", 0.1044], ["H", "2b", 0, 0, 0.25], ["H", "12k", 0.1653, 0.3306, 0.0515], ["H", "12k", 0.5007, 1.0014, 0.6596]], "relaxed_in": "r²SCAN", "starting_structure": "a calculated one from the Materials Cloud three-dimensional crystals database, as copied in the data set Massive Atomic Diversity"}, "values": {"bulk_modulus_GPa": 66.6, "shear_modulus_GPa": 46.3, "young_modulus_GPa": 113, "poisson_ratio": 0.22, "elastically_stable": true, "elastic_constants_GPa": {"C11": 137, "C12": 32.9, "C13": 34.1, "C33": 123, "C44": 40.9}, "density_g_per_cm3": 3.07, "hydrostatic_bulk_modulus_GPa": 66.5, "bulk_modulus_bounds_GPa": [66.5, 66.7], "shear_modulus_bounds_GPa": [46.0, 46.6], "universal_anisotropy_index": 0.07, "bulk_over_shear_modulus": 1.44, "young_moduli_along_x_y_z_GPa": [123, 123, 110], "linear_compressibilities_along_x_y_z_per_TPa": [4.79, 4.79, 5.45], "longitudinal_sound_speed_km_per_s": 6.46, "transverse_sound_speed_km_per_s": 3.88, "mean_sound_speed_km_per_s": 4.29, "debye_temperature_K": 623, "minimum_lattice_thermal_conductivity_W_per_m_K": 1.9}, "ground_state": {"method": "r²SCAN", "program": "dft", "energy_above_hull_meV_per_atom": 0, "magnetic_order": "none"}, "run_times": {"this_property": ["r²SCAN relaxation in a fixed cell for the elastic constants, 5 runs (40 atoms, 72 k-points): from 7 s (2 steps) to 29 s (6 steps) on 16 vCPUs (AMD EPYC), summing to 92 s."]}}